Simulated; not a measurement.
{"formula": "Dy3WO6(BO3)", "space_group": "P6_3", "property": "Raman spectrum", "method": {"name": "harmonic modes at Γ, from force constants, Born charges and Raman tensors by perturbation theory in r²SCAN, with Placzek's formula for a powder's areas at 532 nm and 300 K, off resonance", "program": "Our DFT code, with our own scripts for the modes, their symmetries and their areas", "known_error": "In our tests on 40 insulators, half of 110 measured Raman lines were met within 1.4%, and nine in ten within 7%; the line of largest area was the one that is measured strongest in 8 of 10 crystals (whose spectra we took from memory), and no efficiency was set against a measured one."}, "notes": ["Strongest means of largest area. Widths aren't calculated, and a narrow line may stand taller.", "Only a few kinds of bond are examined in naming a mode's motion, so it may also stretch others.", "Our tests of these vibrations against measurement had no crystal with a partly filled 4f shell in the core.", "Stability away from Γ wasn't calculated.", "The values leave out spin–orbit coupling.", "The remaining notes are on the crystal's structure and ground state.", "Dy is calculated as trivalent, with its 4f electrons held in the core, so their moment and levels are left out. Its PAW file is pslibrary's, regenerated with an added f projector that was set by agreement with VASP.", "The gap in r²SCAN is usually too narrow, but the 4f levels that are left out, above all Pr's and Tb's, can really lie inside a wide gap, and make the real one narrower still.", "The ground state's values with spin–orbit coupling are our DFT code's without it, plus the changes that VASP finds in r²SCAN, since our DFT code can't add it with our PAW files that hold 4f electrons in the core."], "values": {"lines_allowed_by_symmetry": 40, "strongest_line_cm-1": 843, "strongest_line_percent_of_area": 25, "strongest_line_efficiency_1e-9_per_cm_per_sr": 120, "total_efficiency_1e-9_per_cm_per_sr": 490, "lines": [{"frequency_cm-1": 92, "symmetry": "A", "area_percent_of_strongest": 21, "kinetic_energy_and_motion": "Dy 82%, O 17%"}, {"frequency_cm-1": 95, "symmetry": "E2", "area_percent_of_strongest": 15, "kinetic_energy_and_motion": "Dy 74%, W 23%"}, {"frequency_cm-1": 97, "symmetry": "E1", "area_percent_of_strongest": 2, "kinetic_energy_and_motion": "Dy 80%, O 17%"}, {"frequency_cm-1": 111, "symmetry": "E2", "area_percent_of_strongest": 9, "kinetic_energy_and_motion": "Dy 84%"}, {"frequency_cm-1": 121, "symmetry": "E1", "area_percent_of_strongest": 1, "kinetic_energy_and_motion": "Dy 96%"}, {"frequency_cm-1": 125, "symmetry": "A", "area_percent_of_strongest": 6, "kinetic_energy_and_motion": "Dy 48%, O 40%"}, {"frequency_cm-1": 136, "symmetry": "E2", "area_percent_of_strongest": 4, "kinetic_energy_and_motion": "Dy 82%"}, {"frequency_cm-1": 154, "symmetry": "A", "area_percent_of_strongest": "<1", "kinetic_energy_and_motion": "O 62%, Dy 23%"}, {"frequency_cm-1": 159, "symmetry": "E1", "area_percent_of_strongest": 5, "kinetic_energy_and_motion": "W 36%, Dy 34%, O 29%"}, {"frequency_cm-1": 179, "symmetry": "E2", "area_percent_of_strongest": 5, "kinetic_energy_and_motion": "Dy 44%, W 31%, O 25%"}, {"frequency_cm-1": 188, "symmetry": "A", "area_percent_of_strongest": "<1", "kinetic_energy_and_motion": "Dy 51%, O 30%, W 19%"}, {"frequency_cm-1": 212, "symmetry": "E1", "area_percent_of_strongest": "<1", "kinetic_energy_and_motion": "O 72%, Dy 16%"}, {"frequency_cm-1": 215, "symmetry": "E2", "area_percent_of_strongest": "<1", "kinetic_energy_and_motion": "O 80%"}, {"frequency_cm-1": 232, "symmetry": "A", "area_percent_of_strongest": 2, "kinetic_energy_and_motion": "O 59%, Dy 24%, W 17%"}, {"frequency_cm-1": 256, "symmetry": "E2", "area_percent_of_strongest": 2, "kinetic_energy_and_motion": "O 85%"}, {"frequency_cm-1": 263, "symmetry": "E1", "area_percent_of_strongest": 4, "kinetic_energy_and_motion": "O 77%, W 16%"}, {"frequency_cm-1": 272, "symmetry": "A", "area_percent_of_strongest": 3, "kinetic_energy_and_motion": "O 79%"}, {"frequency_cm-1": 301, "symmetry": "E2", "area_percent_of_strongest": 1, "kinetic_energy_and_motion": "O 92%"}, {"frequency_cm-1": 303, "symmetry": "E1", "area_percent_of_strongest": 9, "kinetic_energy_and_motion": "O 93%"}, {"frequency_cm-1": 313, "symmetry": "A", "area_percent_of_strongest": 3, "kinetic_energy_and_motion": "O 90%"}, {"frequency_cm-1": 323, "symmetry": "E1", "area_percent_of_strongest": 28, "kinetic_energy_and_motion": "O 93%"}, {"frequency_cm-1": 380, "symmetry": "E2", "area_percent_of_strongest": 20, "kinetic_energy_and_motion": "O 98%; turns BO₃ groups"}, {"frequency_cm-1": 396, "symmetry": "A", "area_percent_of_strongest": 10, "kinetic_energy_and_motion": "O 88%"}, {"frequency_cm-1": 406, "symmetry": "E1", "area_percent_of_strongest": 4, "kinetic_energy_and_motion": "O 91%"}, {"frequency_cm-1": 444, "symmetry": "E2", "area_percent_of_strongest": 6, "kinetic_energy_and_motion": "O 95%"}, {"frequency_cm-1": 500, "symmetry": "E1", "area_percent_of_strongest": 10, "kinetic_energy_and_motion": "O 97%"}, {"frequency_cm-1": 506, "symmetry": "E2", "area_percent_of_strongest": 14, "kinetic_energy_and_motion": "O 96%"}, {"frequency_cm-1": 550, "symmetry": "A", "area_percent_of_strongest": 29, "kinetic_energy_and_motion": "O 99%"}, {"frequency_cm-1": 565, "symmetry": "E2", "area_percent_of_strongest": 23, "kinetic_energy_and_motion": "O 99%"}, {"frequency_cm-1": 571, "symmetry": "E1", "area_percent_of_strongest": 16, "kinetic_energy_and_motion": "O 99%"}, {"frequency_cm-1": 576, "symmetry": "A", "area_percent_of_strongest": 8, "kinetic_energy_and_motion": "O 98%; stretches W–O"}, {"frequency_cm-1": 602, "symmetry": "E2", "area_percent_of_strongest": 7, "kinetic_energy_and_motion": "O 92%; bends BO₃ groups"}, {"frequency_cm-1": 618, "symmetry": "E1", "area_percent_of_strongest": 3, "kinetic_energy_and_motion": "O 91%; bends BO₃ groups"}, {"frequency_cm-1": 673, "symmetry": "A", "area_percent_of_strongest": 1, "kinetic_energy_and_motion": "B 78%, O 22%; bends BO₃ groups"}, {"frequency_cm-1": 700, "symmetry": "E2", "area_percent_of_strongest": 1, "kinetic_energy_and_motion": "O 93%; stretches W–O"}, {"frequency_cm-1": 712, "symmetry": "E1", "area_percent_of_strongest": 9, "kinetic_energy_and_motion": "O 95%; stretches W–O"}, {"frequency_cm-1": 843, "symmetry": "A", "area_percent_of_strongest": 100, "kinetic_energy_and_motion": "O 99%; stretches W–O"}, {"frequency_cm-1": 965, "symmetry": "A", "area_percent_of_strongest": 8, "kinetic_energy_and_motion": "O 100%; stretches B–O symmetrically"}, {"frequency_cm-1": 1292, "symmetry": "E2", "area_percent_of_strongest": "<1", "kinetic_energy_and_motion": "B 72%, O 28%; stretches B–O antisymmetrically"}, {"frequency_cm-1": 1346, "symmetry": "E1", "area_percent_of_strongest": 12, "kinetic_energy_and_motion": "B 74%, O 26%; stretches B–O antisymmetrically"}], "optical_modes_by_where_symmetry_allows_them": {"Raman": "14E2", "Raman and infrared": "13A + 13E1", "neither Raman nor infrared": "14B"}, "mean_electronic_permittivity": 4.12}, "structure": {"cell": {"a": 8.443, "c": 5.335}, "sites": [["Dy", "6c", 0.083, 0.358, 0], ["W", "2b", "1/3", "2/3", 0.458], ["B", "2a", 0, 0, 0.3348], ["O", "6c", 0.0543, 0.182, 0.3444], ["O", "6c", 0.1328, 0.6183, 0.2234], ["O", "6c", 0.1974, 0.7321, 0.6661]], "relaxed_in": "r²SCAN", "starting_structure": "a calculated one from the Materials Project"}, "ground_state": {"method": "r²SCAN", "program": "our DFT code", "energy_above_hull_meV_per_atom": 9, "magnetic_order_without_4f_moments": "none"}, "notes_on_the_results": {"notes": ["In the vibration at 843 cm⁻¹, with the largest move of an atom taken as 0.1 Å, the first-order changes of length include +0.05 to +0.10 Å for W–O (1.87 to 1.98 Å long, and changing most at 1.87) and −0.07 to +0.01 Å for Dy–O (2.24 to 2.61 Å long, and changing most at 2.24).", "For the three strongest lines, the sites with at least 15% of the kinetic energy are: O3 (80%) and O2 (19%) in the A line at 843 cm⁻¹; O2 (56%) and O3 (42%) in the A line at 550 cm⁻¹; O1 (45%), O2 (26%) and O3 (21%) in the E1 line at 323 cm⁻¹. An element's sites are numbered in the structure's order.", "Polar modes are given at their transverse frequencies, with only the Raman area that is scattered within about 15 cm⁻¹ of those. Their longitudinal and oblique waves scatter at other frequencies, up to 1384 cm⁻¹, and are left out of the lines, the total and the shares."]}, "run_times": {"this_property": ["Our DFT code, r²SCAN DFPT Γ-point phonons, permittivity and Born charges with their ground state (28 atoms, 45 k-points): 5.6 min on 16 vCPUs (AMD EPYC).", "Our DFT code, r²SCAN DFPT Raman tensors and χ⁽²⁾ with their ground state (28 atoms, 12 k-points, 96-point k-mesh for the field's response in a reduced basis): 27 min on 16 vCPUs (Intel Xeon).", "Together these used 8.7 vCPU-hours."]}}